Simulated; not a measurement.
{"material": "A free film of wurtzite (P6₃mc) AlN with (0001) faces, 10 layers of cations thick, in a 2×2 cell, at its crystal's own lattice, with 3 × (F⁻ added on the polarisation's positive face and H⁺ added on its negative one) in the cell", "series": ["A free film of wurtzite (P6₃mc) AlN with (0001) faces, 10 layers of cations thick, in a 2×2 cell, at its crystal's own lattice. What changes is what cancels the polarisation's bound charge.", "A free film of wurtzite (P6₃mc) AlN with (0001) faces, in a 2×2 cell, at its crystal's own lattice, with 3 × (F⁻ added on the polarisation's positive face and H⁺ added on its negative one) in the cell. What changes is the thickness.", "A free film of a compound in the phase wurtzite (P6₃mc) with (0001) faces, 10 layers of cations thick, in a 2×2 cell, at its crystal's own lattice, with 3 × (F⁻ added on the polarisation's positive face and H⁺ added on its negative one) in the cell. What changes is the compound."], "method": "Plane-wave PAW DFT in VASP 6.6.1, with static nuclei and a 600 eV cutoff, on a neutral periodic film of Al40N40F3H3 with 14 Å of vacuum and a dipole correction. It was cut from the crystal's r²SCAN+rVV10 structure (indexed on a cell of 3.102, 3.102 and 4.970 Å at 90.0°, 90.0° and 120.0°), with a face of 6.203 × 6.203 Å at 60.0°. Energies are on a 3×3 k-mesh. Levels are on a 2×2 one with Γ, which can miss a band's edge, and so are HSE06's energies, as differences from r²SCAN+rVV10's. One-shot HSE06 is HSE06's energy and levels on r²SCAN+rVV10's orbitals, without self-consistency. There is no vibrational energy, substrate or electrode. The learned potential PET-MAD, with an electrostatic term of ours, relaxed 858 arrangements of a face on 1 cut of the crystal, with the inside held, and then 26 whole films. It also relaxed 5 starts made from the forms that like films take at another thickness or strain, in a smaller cell or in a like compound. With steps from PET-MAD, r²SCAN+rVV10 relaxed 2 structures, and this is the lowest that keeps the phase. The others ended +0.02 eV from it. No larger cell was searched, and no other phase unless this film or a like one fell into it. Its cations were cut only as they can be in the face's smallest cell. Every atom was free, with no symmetry. The other functionals' values are single points on that structure and on its crystal's. By our own marks, a film keeps its phase if at most a twentieth of its middle layers' bonds break, as few are new, and as vectors they lie within 0.28 Å of the crystal's on average. A bond that moves by over 1.2 Å counts as broken.", "known_errors": ["We have no measured energy for this sort of ending.", "The crystals' ionisation energies in HSE06, one-shot or self-consistent, against 9 from photoemission on oxides and GaN: 7% off on average (our mark is 10%), and 3 are too large in size; the changes between them are 71% off (mark 50%), and 24 of 27 go the right way. This missed our marks.", "A search with twice the effort, from another seed, found a lower form, by over 0.02 J/m², in 3 of 34 films with an ending or moved ions that keep their phase. The largest gain was 0.09 J/m², or 8% of their mean surface energy.", "The records give the forms so found, but a film with no such start may have missed as much.", "With hydrogen on the faces, the levels depend on which of several nearly tied arrangements is lowest. In 33 of our first 94 watered films with several forms, those within 0.1 eV of each other differed by over 0.5 eV in the vacuum's step, and by up to 1.9 eV, or 30% of an ionisation energy.", "In PBEsol, Quantum ESPRESSO's energies for each area differ from VASP's by 1.1% on average, in 82 of our bare films.", "On average over the 39 of our bare AlN films that had both, one-shot HSE06 differs from self-consistent HSE06 by 0.2% in the energy for each area, +0.12 eV (+1.9%) in the ionisation energy and +0.01 eV (+0.3%) in the gap."], "thickness_at_the_crystal's_density_nm": 2.48, "r²SCAN+rVV10_phase": "Of the 80 bonds that its middle has as cut, it has broken 0, and it has made 0 new. As vectors they lie 0.03 Å from the crystal's. The coordination there is 4.0. So it keeps its phase.", "energies": {"about": "The film's energy over that of its crystal and the gases, for the area of its two faces, so it's their mean. The cell takes up 3 HF, as free molecules at 0 K.", "surface_energy_J_per_m2": {"r²SCAN+rVV10": 0.058, "r²SCAN": -0.081, "PBEsol": -0.006, "LDA": -0.061, "one-shot HSE06": -0.015}, "the_compound's_usual_phase": "wurtzite (P6₃mc)", "the_film's_energy_over_that_phase's_crystal_and_the_gases_meV_per_cation": {"r²SCAN+rVV10": 6.0, "r²SCAN": -8.4, "PBEsol": -0.6, "LDA": -6.3, "one-shot HSE06": -1.5}, "energy_of_the_change_from_the_bare_film_eV": {"for": "each pair of charges", "r²SCAN+rVV10": -5.675, "r²SCAN": -5.628, "PBEsol": -5.195, "LDA": -5.429, "methods_agree_on_the_sign": "yes"}}, "r²SCAN+rVV10_stress": {"about": "The film's stress beyond its crystal's, as the mean of its two faces. It's positive where a face would shrink, and x is along the cell's first axis.", "surface_stress_N_per_m": {"xx": 2.49, "yy": 0.76, "xy": 0.0}}, "r²SCAN+rVV10_polarisation": {"the_crystal's_bound_charge_by_formal_charges": "2.84 e on each face of the cell (136 μC/cm²), positive on the top", "opposite_charge_of_the_moved_ions_e": 3, "cations'_mean_shift_against_the_anions_along_x_y_and_the_normal_A": {"in_the_crystal": [0.0, 0.0, 0.588], "in_the_film's_middle": [0.0, 0.0, 0.615]}, "about_that_shift": "The film's is the crystal's, plus the mean change in each middle cation's offset from the centre of the 5 anions that are its nearest in the unstrained crystal.", "that_shift_in_the_middle_along_the_crystal's_as_percent_of_it": 105}, "levels_eV": {"the_top's_vacuum_over_the_bottom's": {"r²SCAN+rVV10": 6.5, "r²SCAN": 6.52, "PBEsol": 6.34, "LDA": 6.38}, "about_the_edges": "Against the vacuum beside each face. The film's own edges are its last filled and first empty levels, wherever in the film they lie. The crystal's edges are those of the bulk, placed by the mean potential at the middle layers' cations, so they leave out surface states and confinement.", "the_film's_own_edges": {"r²SCAN+rVV10": {"top": {"ionisation_energy": 9.29, "electron_affinity": 7.3}, "bottom": {"ionisation_energy": 2.78, "electron_affinity": 0.78}, "gap": 2.0}, "one-shot HSE06": {"top": {"ionisation_energy": 9.92, "electron_affinity": 7.33}, "bottom": {"ionisation_energy": 3.41, "electron_affinity": 0.81}, "gap": 2.6}}, "the_crystal's_edges": {"r²SCAN+rVV10": {"top": {"ionisation_energy": 10.21, "electron_affinity": 5.29}, "bottom": {"ionisation_energy": 3.69, "electron_affinity": -1.22}, "gap": 4.91}, "one-shot HSE06": {"top": {"ionisation_energy": 10.77, "electron_affinity": 5.17}, "bottom": {"ionisation_energy": 4.25, "electron_affinity": -1.35}, "gap": 5.6}}}, "r²SCAN+rVV10_structure": {"about": "Coordinations are Hoppe's effective ones, with their weighted bond lengths. An anion's charge is Bader's, with its hydrogens'. A face's anions are those down to 1.2 Å under its outer layer of cations.", "space_group_within_0.05_A": "Cm", "its_cut_leaves_two_like_faces": false, "the_crystal": {"coordination": 4.0, "bond_A": 1.888, "bader_charge_e": 2.42, "anions": ["8 N on 4 cations at 1.89 Å, -2.42 e"]}, "layers_of_cations_from_the_top": {"coordination": [3.8, 4.0, 4.0, 4.0, 4.0, 4.0, 4.0, 4.0, 4.0, 3.9], "bond_A": [1.855, 1.892, 1.89, 1.89, 1.89, 1.889, 1.889, 1.89, 1.89, 1.876], "bader_charge_e": [2.44, 2.41, 2.41, 2.41, 2.41, 2.41, 2.41, 2.41, 2.41, 2.41]}, "spacings_between_them_A": [2.494, 2.496, 2.495, 2.494, 2.493, 2.493, 2.494, 2.494, 2.498], "their_changes_from_the_crystal's_percent": [0.4, 0.5, 0.4, 0.4, 0.3, 0.3, 0.4, 0.4, 0.5], "each_face's_anions_and_any_foreign_ones_inside": {"top": ["2 F on 1 cation at 1.66 Å, -0.86 e", "1 F on 2 cations at 1.91 Å, -0.89 e", "4 N on 4 cations at 1.90 Å, -2.39 e"], "bottom": ["1 N on 3 cations at 1.81 Å, -2.36 e", "3 NH on 3 cations at 1.90 Å, -1.63 e"]}, "cell_A": [[6.203, 0.0, 0.0], [3.102, 5.372, 0.0], [0.0, 0.0, 39.8]], "fractional_positions": {"F": "0.1977 0.6039 0.8239; 0.6623 0.6755 0.8211; 0.9503 0.0992 0.8113", "Al": "0.1709 0.6582 0.7829; 0.1439 0.1620 0.7796; 0.6943 0.1619 0.7796; 0.6612 0.6776 0.7793; 0.3362 0.3281 0.7193; 0.3318 0.8331 0.7178; 0.8356 0.8331 0.7178; 0.8298 0.3408 0.7157; 0.1679 0.6653 0.6553; 0.1678 0.1673 0.6550; 0.6659 0.1673 0.6550; 0.6652 0.6706 0.6545; 0.8334 0.3347 0.5924; 0.8340 0.8347 0.5922; 0.3326 0.8347 0.5922; 0.3334 0.3346 0.5922; 0.6668 0.6683 0.5297; 0.1666 0.1684 0.5296; 0.6669 0.1684 0.5296; 0.1668 0.6683 0.5295; 0.3335 0.8354 0.4670; 0.8333 0.8354 0.4670; 0.3335 0.3353 0.4669; 0.8334 0.3354 0.4669; 0.1668 0.6690 0.4043; 0.1669 0.1689 0.4043; 0.6668 0.1689 0.4043; 0.6668 0.6691 0.4043; 0.8335 0.3358 0.3418; 0.3331 0.3366 0.3416; 0.3331 0.8354 0.3416; 0.8344 0.8353 0.3416; 0.6660 0.1682 0.2793; 0.6660 0.6710 0.2793; 0.1687 0.1683 0.2792; 0.1669 0.6691 0.2782; 0.8335 0.3359 0.2168; 0.3274 0.8297 0.2160; 0.8460 0.8297 0.2160; 0.3273 0.3484 0.2160", "N": "0.3433 0.3135 0.7683; 0.3275 0.8324 0.7651; 0.8402 0.8323 0.7651; 0.8229 0.3544 0.7617; 0.1697 0.6611 0.7027; 0.1674 0.1670 0.7023; 0.6662 0.1670 0.7023; 0.6631 0.6744 0.7014; 0.8331 0.3349 0.6397; 0.8348 0.8344 0.6394; 0.3318 0.8344 0.6394; 0.3337 0.3337 0.6393; 0.6666 0.6682 0.5769; 0.1664 0.1682 0.5768; 0.6669 0.1682 0.5768; 0.1668 0.6678 0.5767; 0.8333 0.8351 0.5142; 0.3335 0.8351 0.5142; 0.3335 0.3349 0.5141; 0.8334 0.3352 0.5141; 0.1667 0.6688 0.4515; 0.1668 0.1687 0.4515; 0.6667 0.1687 0.4515; 0.6667 0.6689 0.4515; 0.8335 0.3357 0.3890; 0.3334 0.3359 0.3888; 0.3334 0.8355 0.3888; 0.8337 0.8355 0.3888; 0.6670 0.1693 0.3263; 0.1665 0.1693 0.3263; 0.6670 0.6688 0.3263; 0.1669 0.6691 0.3258; 0.3350 0.8373 0.2635; 0.8306 0.8373 0.2635; 0.3350 0.3328 0.2635; 0.8335 0.3358 0.2634; 0.1670 0.6693 0.2023; 0.1672 0.1691 0.2018; 0.6668 0.6695 0.2018; 0.6668 0.1691 0.2018", "H": "0.1647 0.1702 0.1761; 0.6680 0.6670 0.1761; 0.6680 0.1703 0.1761"}}, "run_times": ["a crystal's r²SCAN+rVV10 relaxation in VASP, with steps from PET-MAD (4 atoms): 162 s on 8 vCPUs (AMD EPYC).", "a search of the faces with the learned potential PET-MAD, 5 runs (20 to 86 atoms): 165 to 399 s each on 16 vCPUs (AMD EPYC, Intel Xeon).", "a film's r²SCAN+rVV10 relaxation in VASP, with steps from PET-MAD, 2 runs (86 atoms): 1,335 to 2,180 s each on 32 vCPUs (AMD EPYC).", "relaxations with the learned potential PET-MAD, 3 runs (86 atoms): 30 to 38 s each on 8 vCPUs (AMD EPYC, Intel Xeon).", "a film's single points in VASP, in r²SCAN+rVV10, r²SCAN, PBEsol and the LDA, with Bader's charges by critic2 (86 atoms): 1,371 s on 32 vCPUs (AMD EPYC).", "a film's one-shot HSE06 single point in VASP, after one in r²SCAN+rVV10 (86 atoms): 746 s on 32 vCPUs (AMD EPYC).", "a crystal's single points in VASP, in r²SCAN+rVV10, r²SCAN, PBEsol and the LDA, with Bader's charges by critic2, 3 runs (4 to 16 atoms): 78 to 229 s each on 8 vCPUs (AMD EPYC).", "a crystal's one-shot HSE06 single point in VASP, after one in r²SCAN+rVV10, 2 runs (4 to 16 atoms): 73 to 93 s each on 8 vCPUs (AMD EPYC).", "a film's r²SCAN+rVV10 relaxation in VASP, with steps from PET-MAD, 3 runs (20 atoms): 322 to 3,812 s each on 16 vCPUs (AMD EPYC).", "a film's single points in VASP, in r²SCAN+rVV10, r²SCAN, PBEsol and the LDA, with Bader's charges by critic2 (20 atoms): 4,287 s on 16 vCPUs (AMD EPYC).", "a film's r²SCAN+rVV10 single point in VASP, as a triplet (20 atoms): 1,458 s on 16 vCPUs (Intel Xeon).", "a molecule's r²SCAN+rVV10 relaxation in VASP, and its single points in the other functionals (2 atoms): 496 s on 16 vCPUs (AMD EPYC)."]}